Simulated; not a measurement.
{"subject": "Segregation of C in place of Si to the coincidence interface of tetragonal WSi2(110) with Si-terminated 3C-SiC(111)", "series": ["Guests in place of Si at the coincidence interface of tetragonal WSi2(110) with Si-terminated 3C-SiC(111), in which the guest changes", "C in place of Si at the interfaces of WSi2 (C11b), in which the other material or the faces that meet changes"], "method": "Plane-wave PAW r²SCAN, at a cutoff of 390 eV, with no spin–orbit coupling, zero-point energy or entropy. The periodic cell has 144 sites and one guest for every 0.71 nm² of the interface, 9.0 Å from its images. Its size is fixed, and its second interface, whose atoms are held, is 13.6 Å away across the WSi2. The learned potential PET-MAD proposed forms at the interface from 63 starts. r²SCAN relaxed 9 of those forms, mostly the likeliest to be lowest. The perfect crystal, in a cell of 81 sites, was searched likewise. Throughout, the perfect crystal included, the guest replaces one Si atom. It may prefer another sort of site, which isn't compared here. A guest beside a vacancy wasn't tried, and a large one may lie lower there. Nor was it tried on the sites of the SiC or inside that, where it may lie lower. Relaxations ran to 0.015 eV/Å, looser than the program's default, on 6 k-points with a Gaussian smearing of 0.25 eV. Each energy is a single point on 35 k-points, at a smearing of 0.15 eV, with a search for lower electronic states, extrapolated to no smearing. In those the program solves a few k-points and interpolates to the rest, which isn't its default, and the search's trials take a coarser mesh. The other cells' meshes are about as dense. The other methods are such single points on r²SCAN's lowest structures, scaled to their own volume of WSi2: PBEsol (390 eV, lengths × 0.9988) and RPBE (390 eV, lengths × 1.011). Neighbours are an element's atoms up to 1.25 times as far as its nearest. A segregation energy is a form's energy less that of the guest's lowest form in the perfect crystal, so a negative one means that the interface binds it. The perfect crystal's lowest form was also relaxed in r²SCAN in a cell of 432 sites. That changes its lowest energy by -0.02 eV in r²SCAN, -0.01 eV in PBEsol and -0.01 eV in RPBE, and the segregation energies count from there. Whether the guest would dissolve or precipitate isn't tested.", "known_errors": "In our tests on 6 cases at interfaces, twice the area moved the lowest segregation energy by 0.04 eV on average (8% of the mean size, and at most 0.11 eV), and the change in the work of separation by 0.07 eV on average (8% of the mean size, and at most 0.18 eV). Harder searches on other potentials found a form over 0.05 eV lower, in the bulk or at the interface, in none of 20 random cases, and on the faces in 4 of 20. None of those tests had a compound wire or SiO2. In MoSi2 and WSi2 a defect's energy can converge slowly with the cell's size. So a weak binding's sign may differ at a lower coverage. ", "lab_check": "Too few measurements could be compared to pass or fail our segregation energies at interfaces. Against the only one, a loosely measured enthalpy at Al's interface with Al₂O₃, r²SCAN bound the guest too weakly, by 57% of the measured size.", "clean_interface": {"method": "r²SCAN", "surface_cells_of_wire_and_partner": [4, 9], "angle_between_their_shortest_lattice_vectors_deg": 0.2, "wire_strain_percent": 0, "partner_principal_strains_percent": [-1.7, -2.5], "wire_thickness_A": 13.6, "partner_thickness_A": 10.5, "wire_atoms_in_a_full_layer": 12, "wire_atoms_added_at_the_interface": 0, "wires_outer_layers": [{"atoms": 12, "spacing_from_the_partners_first_layer_A": 2.44}], "pairs_across_the_interface": {"Si-C": {"shortest_A": 3.12}, "Si-Si": {"shortest_A": 2.34, "within_2.66_A": {"pairs_per_nm2": 2.8, "mean_A": 2.35}}, "W-C": {"shortest_A": 3.35}, "W-Si": {"shortest_A": 2.52, "within_3.28_A": {"pairs_per_nm2": 9.9, "mean_A": 2.79}}}, "work_of_separation_J_m2": 3.45, "work_of_parting_one_layer_within_the_wire_J_m2": 3.96, "found_by": "learned potentials' searches over translations and the number of the wire's formula units, with the lowest forms relaxed in r²SCAN. The orientation and termination were chosen, and the interface was kept sharp."}, "doubts": ["Some of these results are doubtful; see the notes after them."], "in_the_perfect_crystal": [{"form": "in place of Si", "r²SCAN": {"site_without_the_guest": {"neighbours": "9 Si at a mean 2.88 Å and 5 W at a mean 2.61 Å", "Voronoi_volume_A3": 13.4}, "guest_off_that_site_A": 0.57, "guest_to_neighbours_A": {"Si": [2.08], "W": [2.33, 2.33, 2.33, 2.33]}, "guest_Voronoi_volume_A3": 12.6, "largest_move_of_the_host_A": 0.07, "guest_Bader_charge_e": -1.32}}], "at_the_interface": [{"form": "in place of Si, 0.5 Å from the plane", "such_places_per_nm2": 2.82, "note": "The guest has parted from the site that it emptied or the atom that it pushed out, so this is two defects.", "r²SCAN": {"site_without_the_guest": {"neighbours": "8 Si at a mean 2.82 Å, 4 W at a mean 2.62 Å and 1 C at a mean 3.15 Å", "Voronoi_volume_A3": 14.3}, "guest_off_that_site_A": 3.7, "guest_to_neighbours_A": {"Si": [1.82, 1.84, 1.86], "W": [2.34, 2.53]}, "guest_Voronoi_volume_A3": 10.6, "largest_move_of_the_host_A": 0.39, "guest_Bader_charge_e": -2.56, "segregation_energy_eV": -1.93}}, {"form": "in place of Si, 0.6 Å from the plane (the roomiest site)", "such_places_per_nm2": 1.41, "r²SCAN": {"site_without_the_guest": {"neighbours": "5 Si at a mean 2.61 Å and 4 W at a mean 2.68 Å", "Voronoi_volume_A3": 14.8}, "guest_off_that_site_A": 1.0, "guest_to_neighbours_A": {"Si": [1.91, 1.94], "W": [2.24, 2.3]}, "guest_Voronoi_volume_A3": 13.3, "largest_move_of_the_host_A": 0.23, "guest_Bader_charge_e": -1.98, "segregation_energy_eV": -1.68}}, {"form": "in place of Si, 0.6 Å from the plane", "such_places_per_nm2": 2.82, "r²SCAN": {"site_without_the_guest": {"neighbours": "7 Si at a mean 2.77 Å, 4 W at a mean 2.62 Å and 3 C at a mean 3.60 Å", "Voronoi_volume_A3": 14.4}, "guest_off_that_site_A": 1.41, "guest_to_neighbours_A": {"Si": [1.82, 1.87], "W": [2.06]}, "guest_Voronoi_volume_A3": 13.6, "largest_move_of_the_host_A": 0.28, "guest_Bader_charge_e": -2.13, "segregation_energy_eV": -1.58}}, {"form": "in place of Si, 0.6 Å from the plane", "such_places_per_nm2": 1.41, "r²SCAN": {"site_without_the_guest": {"neighbours": "8 Si at a mean 2.83 Å, 4 W at a mean 2.61 Å and 1 C at a mean 3.12 Å", "Voronoi_volume_A3": 14.3}, "guest_off_that_site_A": 1.43, "guest_to_neighbours_A": {"Si": [1.81, 1.88], "W": [2.13, 2.44]}, "guest_Voronoi_volume_A3": 13.5, "largest_move_of_the_host_A": 0.39, "guest_Bader_charge_e": -2.14, "segregation_energy_eV": -1.52}}, {"form": "in place of Si, 0.6 Å from the plane", "such_places_per_nm2": 1.41, "r²SCAN": {"site_without_the_guest": {"neighbours": "4 W at a mean 2.62 Å, 8 Si at a mean 2.83 Å and 3 C at a mean 3.60 Å", "Voronoi_volume_A3": 14.5}, "guest_off_that_site_A": 1.41, "guest_to_neighbours_A": {"Si": [1.82, 1.9], "W": [2.11, 2.47]}, "guest_Voronoi_volume_A3": 13.4, "largest_move_of_the_host_A": 0.32, "guest_Bader_charge_e": -2.14, "segregation_energy_eV": -1.51}}, {"form": "off its site, 0.3 Å from the plane, with one Si site left empty 1.9 Å away", "such_places_per_nm2": 2.82, "r²SCAN": {"site_without_the_guest": {"neighbours": "8 Si at a mean 2.82 Å, 4 W at a mean 2.62 Å and 1 C at a mean 3.15 Å", "Voronoi_volume_A3": 14.3}, "guest_off_that_site_A": 1.86, "guest_to_neighbours_A": {"Si": [1.78, 1.88], "W": [2.34, 2.48]}, "guest_Voronoi_volume_A3": 12.9, "largest_move_of_the_host_A": 0.53, "guest_Bader_charge_e": -2.24, "segregation_energy_eV": -1.46}}, {"form": "in place of Si, 0.6 Å from the plane", "such_places_per_nm2": 1.41, "r²SCAN": {"site_without_the_guest": {"neighbours": "5 Si at a mean 2.60 Å and 4 W at a mean 2.66 Å", "Voronoi_volume_A3": 14.5}, "guest_off_that_site_A": 0.81, "guest_to_neighbours_A": {"Si": [1.89, 1.89], "W": [2.22, 2.36]}, "guest_Voronoi_volume_A3": 13.3, "largest_move_of_the_host_A": 0.42, "guest_Bader_charge_e": -2.0, "segregation_energy_eV": -1.29}}, {"form": "in place of Si, 3.6 Å from the plane (the tightest site)", "such_places_per_nm2": 1.41, "r²SCAN": {"site_without_the_guest": {"neighbours": "5 W at a mean 2.59 Å and 9 Si at a mean 2.88 Å", "Voronoi_volume_A3": 13.2}, "guest_off_that_site_A": 0.64, "guest_to_neighbours_A": {"Si": [2.1], "W": [2.16, 2.22, 2.32, 2.32]}, "guest_Voronoi_volume_A3": 12.2, "largest_move_of_the_host_A": 0.11, "guest_Bader_charge_e": -1.33, "segregation_energy_eV": -0.39}}], "lowest_form": {"segregation_energy_eV": {"r²SCAN": -1.68, "PBEsol": -1.33, "RPBE": -1.4}, "agreement": "The methods agree on the sign. In r²SCAN, PBEsol and RPBE the interface binds the guest. They span 0.35 eV, or 21% of the largest."}, "cohesion": {"method": "The cell is parted between its two materials by 13 Å of vacuum, with a dipole correction, and relaxed. The change in the work of separation is the guest's energy on the faces less that in its lowest form at the interface (Rice and Wang's measure), so a positive one strengthens it and a negative one embrittles it. This is ideal brittle parting, with no plasticity, and it matters only as far as the guest gathers there. r²SCAN relaxed 4 of the potential's forms on the faces. The two materials stay joined at the cell's second interface.", "lab_check": "This sort missed its lab check, of the sign of a guest's effect on adhesion. With the guest in the lowest form that counted on either face, r²SCAN (in some cases r²SCAN+rVV10) had the right sign in 12 of 13 cases where it lowers a measured adhesion, and in 6 of 11 where it raises one (3 of 11 before we found values on oxides' faces unsound, and stopped counting them). With the guest kept on the wire's face those were 9 of 13 and 9 of 11. Most of the measurements are loose, and a bare face can be far more reactive than a real one.", "doubts": ["Some of these results are doubtful; see the notes after them."], "with_the_guest_on_the_face_of_the_wire": {"form": "in place of Si, in the outermost plane of the face of WSi2", "r²SCAN": {"site_without_the_guest": {"neighbours": "4 Si at a mean 2.62 Å and 4 W at a mean 2.62 Å"}, "guest_off_that_site_A": 0.98, "guest_to_neighbours_A": {"Si": [1.85], "W": [2.11, 2.11, 2.36]}, "largest_move_of_the_host_A": 0.32, "guest_Bader_charge_e": -1.79, "change_in_work_function_eV": 0.09}}, "with_the_guest_on_the_face_of_the_other_material": {"form": "0.8 Å beyond the outermost plane of the face of SiC, with one Si site left empty on the other face", "r²SCAN": {"site_without_the_guest": {"neighbours": "4 Si at a mean 2.62 Å and 4 W at a mean 2.62 Å"}, "guest_to_neighbours_A": {"C": [1.71], "Si": [1.9, 1.9, 1.91]}, "largest_move_of_the_host_A": 0.26, "guest_Bader_charge_e": -1.76, "change_in_work_function_eV": -1.35, "segregation_energy_eV": -2.23}, "change_in_work_of_separation_eV_per_guest": {"r²SCAN": -0.55, "PBEsol": -0.77}}, "notes_on_the_results": {"doubts": ["In r²SCAN, PBEsol and RPBE, on the faces, the cell without the guest is magnetic, and the guest can change its moments."]}}, "structure": {"about": "The lowest form at the interface, relaxed in r²SCAN, in Å, from the guest outwards. The interface is normal to z.", "cell": [[9.029, 0.0, 0.0], [4.459, 7.851, 0.0], [-0.456, -0.265, 24.148]], "atoms": "C 0.00 0.00 0.00; Si -1.46 0.92 -0.81; Si 0.63 -0.34 1.81; W -1.29 -1.71 -0.66; W 0.81 2.05 -0.65; Si -2.25 -0.46 1.81; C -0.77 -1.29 2.54; Si -0.69 2.25 1.82; C 0.74 1.34 2.56; Si -0.25 -1.10 -2.92; Si 3.07 0.79 -0.75; Si -0.25 1.49 -2.93; Si 0.91 -3.12 -0.71; C 2.18 -1.23 2.41; C -2.24 1.33 2.35; Si 2.17 2.18 1.74; Si -0.75 -2.99 1.76; W 2.00 0.20 -3.03; W 3.14 -1.79 -0.67; Si -3.64 -0.42 -0.65; Si -1.45 3.43 -0.66; W -2.53 0.19 -2.99; Si 3.71 -0.48 1.71; Si 2.33 -2.96 1.74; Si 1.99 -2.38 -2.88; Si 1.95 2.80 -2.90; Si -2.49 -2.40 -2.86; C 3.74 1.31 2.32; C 0.80 -3.88 2.34; Si -0.74 -1.29 4.38; Si 0.76 1.34 4.39; C -3.78 -1.29 2.44; Si 3.11 3.44 -0.67; W -0.26 -3.71 -2.97; Si -3.64 -3.05 -0.52; Si -2.54 2.83 -2.97; Si -2.24 1.33 4.29; Si 2.25 -1.27 4.32; C -0.75 0.46 4.99; C -2.22 -3.92 2.43; Si -3.72 -3.04 1.84; Si 0.85 -0.45 -5.23; Si 4.21 1.50 -2.99; Si -1.42 0.86 -5.22; C 0.78 -2.17 4.97; C 2.28 0.47 4.96; W -1.40 -1.75 -5.22; W 0.82 2.18 -5.22; Si -4.79 -1.11 -2.92; Si 3.76 1.32 4.24; W 5.34 2.15 -0.87; Si 0.80 -3.90 4.27; Si -3.75 -1.29 4.32; C -2.26 -2.17 4.97; C 0.74 3.09 5.01; Si 5.26 2.21 1.65; Si 0.86 -3.06 -5.21; Si 3.08 0.85 -5.22; C -3.76 0.47 4.91; Si -2.22 -3.91 4.32; C -2.27 3.07 4.96; W 3.12 -1.76 -5.22; Si -3.67 -0.45 -5.22; Si -1.43 3.49 -5.20; W -4.74 -3.73 -2.92; C 3.76 3.06 4.91; Si -0.73 0.46 6.86; C -5.24 -3.87 2.47; Si 3.08 3.49 -5.21; Si -3.65 -3.07 -5.19; Si 2.29 0.46 6.84; Si 0.80 -2.17 6.85; Si -2.24 -2.17 6.84; C 0.80 -0.41 7.47; C -5.26 -2.15 4.97; Si -0.30 -1.10 -7.49; Si 0.74 3.08 6.89; Si -0.30 1.53 -7.49; W 1.95 0.22 -7.49; C -2.25 -0.42 7.44; Si -3.75 0.46 6.81; W 5.34 2.17 -5.23; Si -5.23 -3.90 4.35; Si -2.25 3.07 6.87; C -0.75 2.18 7.55; W -2.56 0.22 -7.48; C -0.72 -3.05 7.43; Si 1.98 -2.40 -7.49; C 2.26 2.20 7.47; Si 1.93 2.83 -7.49; Si -2.53 -2.39 -7.49; W -0.28 -3.71 -7.48; Si 3.77 3.06 6.80; C 3.79 -0.43 7.47; Si -2.59 2.82 -7.49; C 2.28 -3.04 7.55; Si 4.20 1.53 -7.50; Si -5.24 -2.17 6.88; C -3.72 -3.03 7.55; Si -4.82 -1.10 -7.49; C 5.27 2.19 7.47; Si 0.82 -0.41 9.36; Si -2.23 -0.43 9.30; W -4.79 -3.71 -7.46; Si -0.74 2.19 9.48; Si -0.70 -3.05 9.30; Si 0.82 -0.42 -9.83; Si 2.29 2.21 9.35; Si -1.46 0.85 -9.78; C -0.70 -1.29 9.85; W -1.43 -1.74 -9.71; W 0.79 2.19 -9.72; Si 3.82 -0.42 9.35; C 0.82 1.31 10.10; Si 2.31 -3.05 9.48; Si 0.80 -3.04 -9.78; Si 3.05 0.87 -9.83; W 3.08 -1.74 -9.72; C -2.28 1.26 10.04; Si -1.47 3.49 -9.71; C 2.32 -1.26 10.10; Si -3.70 -0.41 -9.80; Si -3.70 -3.04 9.47; C 3.77 1.31 9.91; C -3.69 -1.25 10.05; C 0.74 -3.93 10.04; Si -3.68 -3.04 -9.71; Si 3.06 3.49 -9.80; Si 5.28 2.19 9.35; C -2.14 -3.91 10.05; W 5.31 2.18 -9.73; Si -0.76 -1.33 11.72; C -5.21 -3.92 10.06; Si -0.38 1.53 -11.98; W 1.92 0.23 -12.00; W -2.58 0.22 -12.04; Si 1.92 -2.41 -11.98; Si 1.41 2.59 12.07; Si -2.55 -2.37 -11.93; Si 3.73 1.28 11.79; Si -2.60 2.85 -11.97; W -0.32 -3.68 -12.04; Si -5.31 -1.38 12.07; W -4.81 -3.69 -11.86"}, "notes_on_the_results": {"doubts": ["A form at the interface that relaxed about 0.3 eV lower isn't counted, since in it the guest and another defect lie apart."]}, "run_times": ["relaxations with the learned potential PET-MAD, which propose the guest's sites, 3 runs (81 to 144 atoms): 90 to 195 s each on 16 vCPUs (AMD EPYC, Intel Xeon).", "r²SCAN relaxation, 23 runs (81 to 144 atoms): 43 to 1,046 s each on 8 vCPUs (AMD EPYC, Intel Xeon).", "r²SCAN single point, with a search for lower electronic states, in the DFT code, 4 runs (81 atoms): 179 to 577 s each on 8 vCPUs (AMD EPYC, Intel Xeon).", "PBEsol stresses of the perfect crystal, for its lattice, in the DFT code (3 atoms): 22 s on 16 vCPUs (AMD EPYC).", "PBEsol single point, with a search for lower electronic states, in the DFT code, 4 runs (81 atoms): 135 to 412 s each on 8 vCPUs (AMD EPYC, Intel Xeon).", "RPBE stresses of the perfect crystal, for its lattice, in the DFT code (3 atoms): 25 s on 16 vCPUs (AMD EPYC).", "RPBE single point, with a search for lower electronic states, in the DFT code, 4 runs (81 atoms): 102 to 185 s each on 8 vCPUs (AMD EPYC).", "r²SCAN single point, with a search for lower electronic states, in the DFT code, 9 runs (144 atoms): 251 to 1,076 s each on 16 vCPUs (AMD EPYC, Intel Xeon).", "PBEsol single point, with a search for lower electronic states, in the DFT code (144 atoms): 483 s on 16 vCPUs (Intel Xeon).", "PBEsol single point, with a search for lower electronic states, in the DFT code, 2 runs (144 atoms): 21 to 45 s each on one H200.", "RPBE single point, with a search for lower electronic states, in the DFT code (144 atoms): 164 s on 16 vCPUs (AMD EPYC).", "RPBE single point, with a search for lower electronic states, in the DFT code, 2 runs (144 atoms): 16 to 47 s each on one H200.", "r²SCAN single point, with a search for lower electronic states, in the DFT code (144 atoms): 60 s on one H200.", "r²SCAN single point, with a search for lower electronic states, in the DFT code, 4 runs (144 to 432 atoms): 60 to 77 s each on one H100.", "PBEsol single point, with a search for lower electronic states, in the DFT code, 4 runs (144 to 432 atoms): 23 to 51 s each on one H100.", "RPBE single point, with a search for lower electronic states, in the DFT code, 4 runs (144 to 432 atoms): 26 to 63 s each on one H100.", "r²SCAN relaxation (432 atoms): 22 s on one H100."]}